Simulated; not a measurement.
{"formula": "Tl3La2DyTe6", "space_group": "C2/m", "property": "relaxed structure and formation energy", "method": {"name": "r²SCAN+rVV10", "program": "Our DFT code, and our DFT code for spin–orbit coupling"}, "notes": ["A learned potential took the relaxation's first steps, and DFT finished it. No distortion of lower symmetry was looked for, except any that an order of spins or orbitals brings, so the crystal may be unstable against one.", "The values with spin–orbit coupling rest on a further run, with no atom moved. All the others leave it out. In our tests on six compounds, our DFT code and VASP differed by 0.01 eV per atom on average in the coupling's effect on the formation energy.", "The hull is built from a list of measured and predicted phases of these elements, in the same method. Most of those were relaxed by a learned potential and then loosely by DFT, which in a few left the potential's cell as it was.", "A label such as Tl1 counts that element's sites, in the structure's order.", "Our list of phases has no other structure of this formula, so none was compared.", "Dy is calculated as trivalent, with its 4f electrons held in the core, so their moment and levels are left out. Its PAW file is pslibrary's, regenerated with an added f projector that was set by agreement with VASP.", "Without spin–orbit coupling, a narrow gap in r²SCAN+rVV10 of a compound of Sb, Te, Hg or Tl can be too wide as well as too narrow."], "values": {"formation_energy_eV_per_atom": -1.287, "energy_above_hull_meV_per_atom": 4, "band_gap_eV": 1.05, "gap_is_direct": false, "least_direct_gap_eV": 1.54, "density_g_per_cm3": 6.96, "volume_Å3_per_atom": 36.18, "magnetic_order_without_4f_moments": "none", "formation_energy_with_spin_orbit_eV_per_atom": -1.25, "band_gap_with_spin_orbit_eV": 0.95, "least_direct_gap_with_spin_orbit_eV": 1.39, "dimensions_of_bonding": 3, "is_polar": false, "nearest_neighbours_Å": {"Dy–Te": 3.1, "La–Te": 3.22, "Tl–Te": 3.43}, "neighbours": {"Tl1": "6 Te (4 at 3.43 and 2 at 3.52 Å) [TlTe₆ octahedron, angles 80 to 100°]", "Tl2": "6 Te (4 at 3.43 and 2 at 3.50 Å) [TlTe₆ octahedron, angles 80 to 99°]", "La": "6 Te (4 at 3.22 and 2 at 3.23 Å) [LaTe₆ octahedron, angles 85 to 92°]", "Dy": "6 Te (4 at 3.10 and 2 at 3.11 Å) [DyTe₆ octahedron]", "Te1": "1 Dy at 3.11 Å, 2 La at 3.23 Å and 3 Tl (2 at 3.43 and 1 at 3.52 Å)", "Te2": "1 Dy at 3.10 Å, 2 La at 3.22 Å and 3 Tl (2 at 3.43 and 1 at 3.50 Å)"}, "lowest_mixture_of_other_formulas": [{"formula": "TlLaTe2", "space_group": "R-3m", "share_of_atoms": 0.667, "formation_energy_eV_per_atom": -1.321, "structure_is_by_analogy": true}, {"formula": "TlDyTe2", "space_group": "R-3m", "share_of_atoms": 0.333, "formation_energy_eV_per_atom": -1.232, "structure_is_from": "the Materials Project"}], "energy_above_that_mixture_meV_per_atom": 4}, "structure": {"cell": {"a": 7.894, "b": 13.664, "c": 8.469, "beta": 108.09}, "sites": [["Tl", "2a", 0, 0, 0], ["Tl", "4g", 0, 0.3301, 0], ["La", "4h", 0, 0.1662, 0.5], ["Dy", "2d", 0, 0.5, 0.5], ["Te", "4i", 0.2538, 0, 0.7245], ["Te", "8j", 0.2341, 0.3393, 0.7207]], "relaxed_in": "r²SCAN+rVV10", "before_relaxation": {"source": "a calculated one from the Alexandria database", "space_group": "C2/m", "cell": {"a": 7.963, "b": 13.786, "c": 8.571, "beta": 108.03}, "sites": [["Tl", "2a", 0, 0, 0], ["Tl", "4g", 0, 0.3309, 0], ["La", "4h", 0, 0.1663, 0.5], ["Dy", "2d", 0, 0.5, 0.5], ["Te", "4i", 0.2517, 0, 0.7206], ["Te", "8j", 0.2336, 0.3389, 0.7178]]}}, "notes_on_the_results": {"notes": ["The earlier builds can't add it with PAW files that hold 4f electrons in the core. The two runs' gaps are 0.95 eV with the coupling and 1.04 eV without it, and the gap that is given adds that change to the ground state's own.", "Through its 6 Te, each Tl shares edges with 6 Tl, 4 La and 2 Dy, and corners with 4 La and 2 Dy. Through its 6 Te, La shares edges with 6 Tl, 3 La and 3 Dy, and corners with 6 Tl. Through its 6 Te, Dy shares edges with 6 Tl and 6 La, and corners with 6 Tl.", "The formation energy is relative to hcp Tl, double hcp La, hcp Dy (with weak ferromagnetic 5d moments in r²SCAN+rVV10; another order or stacking of that metal may lie slightly lower) and trigonal Te.", "Formation energies here have false steps from one lanthanide to the next. The energy above the hull mostly cancels these steps. These calculations overstate the lanthanides' contraction. In our r²SCAN tests against measured cells, insulators' volumes were typically 2% too large with Pr or Nd and 1 to 2% too small with Dy to Tm, against 0.5% too large with Y, La or Lu.", "No moments survive from a start with parallel spins.", "The band gap is indirect, from the zone-boundary point k = (0, 0, 0.5) to the zone-boundary point k = (0.5, 0.5, −0.5). The least direct gap lies at the zone-boundary point k = (0, 0, 0.5). Here k is in the reciprocal axes of the conventional cell."], "on_the_method": {"known_error": "On compounds with a large volume per atom in our tests, it missed measured formation enthalpies by 0.06 eV per atom and volumes by 1.7% on average. Its competing phases and elements may have used any of our builds. Put on one zero, their energies agreed within 0.13 meV per atom in nine of ten, but about one magnetic run in fifty ended in another state."}}, "run_times": {"relaxation_and_ground_state": ["The learned potential PET-OMat, first guess at the structure, which DFT may not use (12 atoms): 10 s on 4 vCPUs (AMD EPYC).", "Our DFT code, r²SCAN+rVV10 single point (12 atoms, 3×3×3 k-mesh, spin-polarised): 39 s on 4 vCPUs (Intel Xeon).", "Our DFT code, r²SCAN+rVV10 relaxation, 2 runs (12 atoms): 8 s (100 k-points, 2 steps) and 17 s (3×3×3 k-mesh, 6 steps) on 16 vCPUs.", "Our DFT code, r²SCAN+rVV10 single point with band energies, 2 runs (12 atoms, 3×3×3 k-mesh): 22 s (bands at 58 k-points) and 29 s (bands at 81 k-points) on 16 vCPUs (Intel Xeon).", "Our DFT code, r²SCAN+rVV10 single point with band energies (12 atoms, 3×3×3 k-mesh, bands at 15 k-points): 31 s on 4 vCPUs (Intel Xeon).", "Our DFT code, r²SCAN+rVV10 single point with band energies (12 atoms, 16 k-points, bands at 11 k-points): 24 s on 4 vCPUs (Intel Xeon).", "Our DFT code, r²SCAN+rVV10+SOC single point with band energies (12 atoms, 16 k-points, bands at 11 k-points, with a search for the band edges over many further k-points): 2.5 min on 4 vCPUs (Intel Xeon).", "Together these used 37 vCPU-minutes."]}}